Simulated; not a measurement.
{"formula": "Ca2Zn3Ga2", "space_group": "C2/m", "property": "Bader charges", "method": {"name": "r²SCAN, with Bader's analysis of the density", "program": "our DFT code", "known_error": "In our tests on over 100 crystals, our DFT code's and VASP's mean charges of an element differed by 0.01 e in the median, and by about 0.3 e at most, in perchlorates, where our DFT code's match a calculation with all the electrons."}, "notes": ["Sites are numbered by element in the order of the structure's list, and are given only where an element's atoms differ by 0.05 e or more.", "A Bader charge is not an oxidation state: in a salt it's usually smaller, and in an alloy it also counts how the atoms share the space.", "Our own script averages the atoms' charges, and gives any maximum of the density on a bond between two like atoms of a non-metal or metalloid to those atoms.", "Electrons between the atoms, as in an electride, count as an atom's unless the density has a maximum there."], "values": {"mean_charges_e": {"Ca": 1.33, "Zn": -0.39, "Ga": -0.74}, "charges_of_unlike_sites_e": {"Zn1": -0.34, "Zn2": -0.42}, "mean_basin_volumes_Å3": {"Ca": 14.6, "Zn": 20.2, "Ga": 24.9}}, "structure": {"cell": {"a": 10.757, "b": 4.312, "c": 6.668, "beta": 115.46}, "sites": [["Ca", "4i", 0.3484, 0, 0.2339], ["Zn", "2a", 0, 0, 0], ["Zn", "4i", 0.0926, 0, 0.421], ["Ga", "4i", 0.3559, 0, 0.7545]], "relaxed_in": "r²SCAN", "starting_structure": "a calculated one from the Alexandria database"}, "ground_state": {"method": "r²SCAN", "program": "our DFT code", "energy_above_hull_meV_per_atom": 70, "magnetic_order": "none"}, "run_times": {"this_property": ["Our DFT code, r²SCAN single point with Bader charges (7 atoms, 672 k-points): 12 s on 16 vCPUs (AMD EPYC)."]}}